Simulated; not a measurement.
{"formula": "Ba2EuReO6", "space_group": "I4/m", "property": "Bader charges", "method": {"name": "r²SCAN, with Bader's analysis of the density", "program": "our DFT code", "known_error": "In our tests on over 100 crystals, our DFT code's and VASP's mean charges of an element differed by 0.01 e in the median, and by about 0.3 e at most, in perchlorates, where our DFT code's match a calculation with all the electrons."}, "notes": ["A Bader charge is not an oxidation state: in a salt it's usually smaller, and in an alloy it also counts how the atoms share the space.", "Our own script averages the atoms' charges, and gives any maximum of the density on a bond between two like atoms of a non-metal or metalloid to those atoms.", "Electrons between the atoms, as in an electride, count as an atom's unless the density has a maximum there.", "The values leave out spin–orbit coupling.", "The remaining notes are on the crystal's structure and ground state.", "r²SCAN can make the volume of a compound of divalent Eu 5% too small. It also binds trivalent Eu too weakly, by about 0.6 eV for each Eu atom beyond its usual error, in our test against measurement.", "The magnetic orders were compared without spin–orbit coupling, which is strong on Re, and can change which is lowest.", "r²SCAN can give a metal moments that are too large, or that the real one lacks, and can choose the wrong order."], "caution": "The crystal's structure or ground state is in some doubt; see the notes after the results.", "structure": {"cell": {"a": 5.99, "c": 8.535}, "sites": [["Ba", "4d", 0, 0.5, 0.25], ["Eu", "2a", 0, 0, 0], ["Re", "2b", 0, 0, 0.5], ["O", "4e", 0, 0, 0.2726], ["O", "8h", 0.2407, 0.3058, 0]], "relaxed_in": "r²SCAN", "starting_structure": "a calculated one from the Open Quantum Materials Database"}, "values": {"mean_charges_e": {"Ba": 1.58, "Eu": 1.81, "Re": 2.71, "O": -1.28}, "mean_basin_volumes_Å3": {"Ba": 23.3, "Eu": 15.3, "Re": 9.6, "O": 13.6}}, "ground_state": {"method": "r²SCAN", "program": "our DFT code", "energy_above_hull_meV_per_atom": 0, "magnetic_order": "ferromagnetic"}, "notes_on_the_results": {"notes": ["The remaining notes are on the crystal's structure and ground state.", "The crystal's relaxation began in space group P-1 with 10 atoms in the primitive cell, and ended within 0.03 Å of the higher symmetry of space group I4/m.", "Its Eu has a moment of about 6 μB, which marks it as trivalent, or nearly so. The real trivalent ion has no moment in its ground state, since its orbital moment, which is left out here, cancels its spin. r²SCAN also puts its one empty majority-spin 4f level at or just above the Fermi level, which closes any real gap or makes it far too narrow.", "r²SCAN puts europium's filled 4f states too high, which often closes a gap, and then makes its magnetic order unreliable. In that functional the crystal's electrons nearly fill whole bands, so the real one may well be a semiconductor."]}, "run_times": {"this_property": ["Our DFT code, r²SCAN single point with Bader charges (10 atoms, 576 k-points, spin-polarised): 84 s on 16 vCPUs (AMD EPYC)."]}}